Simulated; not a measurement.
{"formula": "LaMoN3", "space_group": "R3c", "property": "electric field gradients and quadrupole couplings", "method": {"name": "r²SCAN", "program": "dft", "known_error": "In our tests on 74 crystals, 83 quadrupole couplings of various elements lay typically 10% from the measured ones, and within 25% four times in five, though small ones can be far off."}, "notes": ["The gradients are for atoms at rest. Vzz is the tensor's principal value of largest size. A coupling is the size of eQVzz/h, for the isotope's tabulated quadrupole moment Q (Stone, IAEA, INDC(NDS)-0833, 2021).", "The remaining notes are on the crystal's structure and ground state.", "The gap in r²SCAN is typically 20 to 30% too narrow, by our tests."], "caution": "Some of these results are doubtful; see the notes after them.", "structure": {"cell": {"a": 5.694, "c": 14.031}, "sites": [["La", "6a", 0, 0, 0], ["Mo", "6a", 0, 0, 0.247], ["N", "18b", 0.1147, 0.335, 0.3561]], "relaxed_in": "r²SCAN", "starting_structure": "a calculated one from the Materials Project"}, "values": {"sites": {"La": {"Vzz_1e21_V_per_m2": 5.13, "asymmetry": 0.0, "isotope": "139La", "quadrupole_coupling_size_MHz": 25.5, "highest_NQR_line_MHz": 5.47}, "Mo": {"Vzz_1e21_V_per_m2": 6.78, "asymmetry": 0.0, "isotope": "95Mo", "quadrupole_coupling_size_MHz": 3.6, "highest_NQR_line_MHz": 1.08}, "N": {"Vzz_1e21_V_per_m2": -1.46, "asymmetry": 0.84, "Vzz_axis": "at 24° to its shortest bond (to Mo)", "isotope": "14N", "quadrupole_coupling_size_MHz": 0.723, "highest_NQR_line_MHz": 0.695}}}, "ground_state": {"method": "r²SCAN", "program": "dft", "energy_above_hull_meV_per_atom": 0, "magnetic_order": "none"}, "notes_on_the_results": {"notes": ["By Löwdin's projections, N's p orbital along the axis of Vzz holds 1.38 electrons, and the two across it 1.35 each on average. These counts move charge from anions to cations, so they compare only between sites with like neighbours, and to about 0.03 electron. In our tests an imbalance of under 0.2 electron followed the gradient poorly.", "Where the asymmetry is near 1, Vzz's sign and axis say little."]}, "run_times": {"this_property": ["r²SCAN single point with electric field gradients (10 atoms, 7×7×7 k-mesh): 7 s on 4 vCPUs (AMD EPYC).", "r²SCAN single point (10 atoms, 7×7×7 k-mesh): 12 s on 4 vCPUs (AMD EPYC).", "Together these used 76 vCPU-seconds."]}}